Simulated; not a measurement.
{"formula": "Cs3PrAc2O6", "space_group": "C2/m", "property": "relaxed structure and formation energy", "method": {"name": "r²SCAN", "program": "our DFT code", "known_error": "On compounds of trivalent lanthanides with 4f in the core in our tests, it missed measured volumes by 1.5% and five formation enthalpies by 0.1 eV per atom on average."}, "notes": ["A learned potential took the relaxation's first steps, and DFT finished it. No distortion of lower symmetry was looked for, except any that an order of spins or orbitals brings, so the crystal may be unstable against one.", "The values with spin–orbit coupling rest on a further run, with no atom moved. All the others leave it out. In our tests on six compounds, our DFT code and VASP differed by 0.01 eV per atom on average in the coupling's effect on the formation energy.", "The hull is built from a list of measured and predicted phases of these elements, in the same method. Most of those were relaxed by a learned potential and then loosely by DFT, which in a few left the potential's cell as it was.", "A label such as Cs1 counts that element's sites, in the structure's order.", "The formation energy is relative to bcc Cs, double hcp Pr, fcc Ac and O₂ molecules.", "Our list of phases has no other structure of this formula, so none was compared.", "Pr is calculated as trivalent, with its 4f electrons held in the core, so their moment and levels are left out. Its PAW file is pslibrary's, regenerated with an added f projector that was set by agreement with VASP.", "Holding 4f in the core leaves false steps in formation energy from one lanthanide to the next. In our tests against measurement, and relative to La₂O₃, the sesquioxides in plain r²SCAN are bound too weakly by 0.4 eV for each Pr, 0.25 for Nd and 0.1 for Sm, and too strongly by up to 0.1 for Tb to Er and 0.2 for Tm. Gd's and Lu's, with 4f in the valence, are 0.15 and 0.2 too weak on that scale. The steps are smaller in alloys. The energy above the hull mostly cancels these steps. A frozen 4f shell overstates the lanthanides' contraction. In our r²SCAN tests against measured cells, insulators' volumes were typically 2% too large with Pr or Nd and 1 to 2% too small with Dy to Tm, against 0.5% too large with Y, La or Lu. Pr's filled 4f level can really lie above the anions' bands, and narrow the gap greatly. Pr₂O₃'s measured optical gap is 3.9 eV (quoted by Boust et al., arXiv:2110.00400), while in our test HSE06 gave 5.3 with Pr's 4f shell frozen.", "Actinium has no stable isotope, so this crystal is radioactive.", "The gap in r²SCAN is usually too narrow, unless a real 4f level lies inside it.", "With spin–orbit coupling a gap in r²SCAN is usually too narrow, so it needn't be nearer the real one than the gap without.", "Its values with spin–orbit coupling are our DFT code's without it, plus the changes that VASP finds in r²SCAN, since our DFT code can't add it with our PAW files that hold 4f electrons in the core."], "structure": {"cell": {"a": 6.65, "b": 11.516, "c": 7.29, "beta": 107.69}, "sites": [["Cs", "2a", 0, 0, 0], ["Cs", "4g", 0, 0.335, 0], ["Pr", "2d", 0, 0.5, 0.5], ["Ac", "4h", 0, 0.1668, 0.5], ["O", "4i", 0.2345, 0, 0.6745], ["O", "8j", 0.2198, 0.3382, 0.6739]], "relaxed_in": "r²SCAN", "before_relaxation": {"source": "a calculated one from the Alexandria database", "space_group": "C2/m", "cell": {"a": 6.678, "b": 11.572, "c": 7.34, "beta": 107.61}, "sites": [["Cs", "2a", 0, 0, 0], ["Cs", "4g", 0, 0.3352, 0], ["Pr", "2d", 0, 0.5, 0.5], ["Ac", "4h", 0, 0.1667, 0.5], ["O", "4i", 0.2337, 0, 0.6732], ["O", "8j", 0.2196, 0.3381, 0.6727]]}}, "values": {"formation_energy_eV_per_atom": -2.722, "energy_above_hull_meV_per_atom": 5, "band_gap_eV": 2.92, "gap_is_direct": true, "least_direct_gap_eV": 2.92, "density_g_per_cm3": 6.8, "volume_Å3_per_atom": 22.16, "magnetic_order_without_4f_moments": "none", "formation_energy_with_spin_orbit_eV_per_atom": -2.709, "band_gap_with_spin_orbit_eV": 2.71, "least_direct_gap_with_spin_orbit_eV": 2.71, "dimensions_of_bonding": 3, "is_polar": false, "nearest_neighbours_Å": {"Pr–O": 2.47, "Ac–O": 2.55, "Cs–O": 3.13}, "neighbours": {"Cs1": "6 O (4 at 3.15 and 2 at 3.21 Å)", "Cs2": "6 O (2 at 3.13, 2 at 3.15 and 2 at 3.23 Å)", "Pr": "6 O at 2.47 Å [PrO₆ octahedron, angles 82 to 98°]", "Ac": "6 O (4 at 2.55 and 2 at 2.56 Å) [AcO₆ octahedron, angles 79 to 99°]", "O1": "1 Pr at 2.47 Å, 2 Ac at 2.56 Å and 3 Cs (2 at 3.13 and 1 at 3.21 Å)", "O2": "1 Pr at 2.47 Å, 2 Ac at 2.55 Å and 3 Cs (2 at 3.15 and 1 at 3.23 Å)"}, "shortest_distances_of_other_pairs_Å": {"Cs–Cs": 3.8, "Pr–Ac": 3.84, "Ac–Ac": 3.84}, "lowest_mixture_of_other_formulas": [{"formula": "CsAcO2", "space_group": "P6_3/mmc", "share_of_atoms": 0.667, "formation_energy_eV_per_atom": -2.734, "structure_is_by_analogy": true}, {"formula": "CsPrO2", "space_group": "P6_3/mmc", "share_of_atoms": 0.333, "formation_energy_eV_per_atom": -2.712, "structure_is_by_analogy": true}], "energy_above_that_mixture_meV_per_atom": 5}, "notes_on_the_results": {"notes": ["Through its 6 O, Pr shares edges with 6 Ac. Through its 6 O, Ac shares edges with 3 Pr and 3 Ac. That count leaves out Cs.", "No moments survive from a start with parallel spins.", "The band gap is direct, at the zone-boundary point k = (0, 1, 0). Here k is in the reciprocal axes of the conventional cell.", "In VASP's r²SCAN, the gap with spin–orbit coupling is 2.72 eV, against 2.93 eV without it. Its band edges weren't searched for again with spin–orbit coupling, so its gap with that may be too wide."]}, "run_times": {"relaxation_and_ground_state": ["The learned potential PET-OMat, first guess at the structure, which DFT may not use (12 atoms): 13 s on 4 vCPUs (Intel Xeon).", "Our DFT code, r²SCAN single point, 2 runs (12 atoms): 47 s (32 k-points, spin-polarised) and 53 s (180 k-points) on 4 vCPUs (Intel Xeon).", "Our DFT code, r²SCAN relaxation (12 atoms, 32 k-points, 6 steps): 96 s on 4 vCPUs (Intel Xeon).", "Our DFT code, r²SCAN single point with band energies (12 atoms, 32 k-points, bands at 83 k-points): 15 s on 16 vCPUs (Intel Xeon).", "Our DFT code, r²SCAN single point with band energies (12 atoms, 32 k-points, bands at 12 k-points): 15 s on 4 vCPUs (Intel Xeon)."]}}